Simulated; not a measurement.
{"material": "amorphous SiO₂/largely crystalline HfO₂ with an oxide layer of 75% Lu and 25% Al", "family": "dipole layers between amorphous silica and largely crystalline hafnia", "design": {"dopant": "Al", "codopant": "Lu", "share": 75}, "added_cations_1e14_per_cm2": {"Al": 1.81, "Lu": 5.44}, "method": "Learned potentials made this structure. NEP89 quenched the two films, and PET-MAD relaxed them, and then, with every mass set to 25 u, melted the middle of the stack at 5000 K, held it at 3200 K for 4.5 ps, cooled it to 1400 K in 9 ps and then to 100 K, and relaxed it. r²SCAN at 500 eV (PAW, Γ point, dipole correction) then relaxed it for up to 12 steps, towards 0.12 eV/Å. Atoms tagged 0 stayed where the potentials put them, and those tagged 2 moved as one body. The undoped stacks' and crystalline oxides' values were calculated beforehand in the DFT code, with the same PAW files. A threshold shift is the vacuum step of a blank, which is the same stack with a layer of HfO₂, less this stack's.", "check_against_measurements": "This method missed its check: for six elements, differences between mean shifts were 0.32 V off, where 0.25 was allowed and predicting no change gives 0.44. That supports a large change's direction, and not its size. The other quantities are unchecked. Measured with Al alone, in other stacks: +40 mV for each 10¹⁴/cm² (Suarez-Segovia et al., IEEE Electron Device Letters), and +0.12 V for 0.56 nm of its oxide (Zheng et al., IEEE Transactions on Electron Devices, 2022). No measured shift was compared for Lu.", "limits": "There is no silicon channel, gate metal or fixed charge, and the layer was put at the interface by hand. The potentials have no explicit long-range electrostatics. PET-MAD's energies favour large dipoles more than r²SCAN's do, so it probably exaggerates differences between layers. The slab's free faces can set its gap. The melt's height is fixed by an assumed volume for each oxide, which the added thickness mostly repeats.", "note": "This is one small glass. Its step scatters from glass to glass by 0.6 to 1.2 V, depending on the layer, so only the mean of many is a prediction. A state's shares are as the DFT code divides it among the atoms, and another division would give other shares.", "zero_of_the_shifts": "The blank only adds HfO₂ to HfO₂, which should shift nothing, yet its vacuum step lies 0.26 ± 0.05 V from that of the stack with no layer, for an unknown cause. So the zero of these shifts is unsure by about that much, and those from the blank were mostly more negative than the measured ones. This layer's mean shift is negative from the blank and positive from the stack with no layer, so the calculation doesn't show which way it moves a threshold.", "threshold_shift_of_all_cells_V": {"mean": -0.116, "standard_error": 0.075, "cells": 128, "mean_from_the_stack_with_no_layer": 0.149}, "r2SCAN": {"vacuum_step_hafnia_less_silica_eV": -0.467, "slab_gap_eV": 3.3, "highest_filled_state_shares": {"O": 0.96, "Si": 0.0, "Hf": 0.04, "Lu": 0.0, "Al": 0.0}, "lowest_empty_state_shares": {"O": 0.43, "Si": 0.0, "Hf": 0.56, "Lu": 0.0, "Al": 0.0}, "threshold_shift_V": -1.053, "largest_force_left_eV_per_angstrom": 0.125, "dopants": {"Al": {"effective_coordination_number": 3.82, "oxygen_bond_angstrom": 1.766, "share_of_its_oxygens_on_Si": 0.43, "share_of_its_oxygens_on_Hf": 0.71}, "Lu": {"effective_coordination_number": 4.72, "oxygen_bond_angstrom": 2.198, "share_of_its_oxygens_on_Si": 0.62, "share_of_its_oxygens_on_Hf": 0.43}}, "Si_O_Si_bridges": 39, "oxygens_on_one_Si": 18, "O_O_bonds": 0}, "structure_from_the_learned_potentials": {"cell_angstrom": [10.5, 10.5, 29.0], "elements": "O Si O Si O O O Si O O Si Si O O Si Si O Si O Si O O O O O O Si O O Si Si O Si O O O O O O O O O Si O Si Si Si Si O O O O O O O O Si Si O O O O Si Si O O Si O O O O Si O O Hf O Hf O O O O O O O Hf Hf O Hf O O O O O O O O O O O Hf O Hf O O O Hf Hf O Hf O Hf O O O O Hf O O O O O Hf Hf Hf O Hf O Hf O O O O O Hf Hf O Hf Hf Hf O Hf O Hf O O Lu O O Lu Al Lu Lu O Lu O O O O O O O Al Lu O", "tags": "10011010111001110001011000111001110010000001100101111000100010110011111012112111111111122212211122222221211122212221212122211111222121122221112211111111111111111111", "positions_angstrom": [[5.811, 1.061, 12.211], [8.084, 5.656, 6.6], [2.458, 1.23, 7.796], [8.612, 8.824, 11.289], [4.102, 6.301, 9.987], [4.621, 7.228, 5.505], [2.297, 3.145, 9.906], [8.967, 0.831, 7.184], [1.145, 5.748, 15.972], [5.87, 8.004, 10.409], [1.475, 2.19, 11.029], [7.81, 8.662, 6.801], [7.625, 8.585, 8.434], [8.575, 7.333, 10.56], [1.166, 4.882, 14.603], [6.564, 9.152, 9.517], [8.011, 5.58, 8.228], [2.859, 3.557, 5.767], [8.404, 7.239, 6.273], [4.509, 7.534, 11.108], [5.014, 1.647, 7.242], [8.336, 6.662, 16.181], [7.795, 2.44, 11.008], [6.356, 9.006, 6.169], [0.539, 3.223, 7.964], [4.599, 8.04, 7.968], [6.166, 2.341, 11.235], [8.977, 4.793, 10.543], [4.269, 6.561, 12.392], [5.016, 5.669, 5.919], [3.93, 6.607, 8.394], [5.756, 7.093, 15.429], [1.246, 7.368, 9.322], [10.268, 5.392, 13.866], [9.648, 1.973, 6.235], [4.716, 5.544, 7.496], [1.299, 0.781, 10.28], [10.43, 6.488, 8.952], [6.643, 5.344, 5.835], [5.637, 10.237, 8.758], [2.336, 6.854, 8.152], [2.965, 3.714, 7.378], [6.07, 1.26, 8.389], [5.356, 3.613, 11.801], [1.048, 9.944, 14.864], [10.417, 3.417, 6.445], [4.815, 8.59, 6.439], [6.942, 6.04, 15.476], [9.85, 0.458, 8.478], [7.52, 9.862, 10.598], [2.27, 10.244, 16.0], [1.121, 3.316, 15.149], [1.622, 7.063, 10.87], [3.967, 4.629, 5.172], [7.546, 1.38, 7.742], [0.984, 8.976, 9.044], [8.868, 4.636, 14.106], [3.644, 0.997, 6.654], [3.87, 9.921, 6.224], [9.304, 4.615, 6.215], [2.534, 2.24, 12.23], [1.226, 3.705, 5.463], [8.961, 6.087, 9.541], [9.013, 3.419, 11.389], [8.76, 9.914, 6.396], [3.258, 1.998, 5.407], [0.223, 10.234, 9.651], [9.985, 9.622, 10.953], [5.71, 2.144, 9.678], [0.004, 2.798, 11.264], [5.02, 9.615, 14.143], [2.073, 2.758, 8.33], [10.077, 3.474, 17.947], [3.227, 9.163, 22.006], [3.157, 6.88, 19.564], [5.524, 9.799, 16.972], [1.474, 8.049, 22.292], [1.517, 7.96, 20.148], [0.262, 10.342, 19.371], [9.059, 1.203, 17.696], [1.086, 8.291, 17.643], [7.785, 9.353, 15.462], [5.004, 2.744, 20.153], [8.979, 3.922, 15.594], [4.943, 9.565, 18.868], [8.916, 5.038, 17.582], [6.734, 10.437, 19.233], [10.225, 0.136, 23.395], [8.474, 4.234, 23.821], [4.973, 4.233, 23.828], [3.425, 0.241, 18.972], [8.476, 1.428, 23.77], [1.477, 9.488, 23.819], [5.099, 7.961, 20.119], [3.802, 3.116, 17.397], [4.762, 5.434, 19.642], [10.224, 9.164, 22.006], [8.474, 9.486, 23.821], [4.974, 6.676, 23.771], [3.226, 5.383, 23.397], [10.222, 1.386, 21.81], [3.227, 0.133, 23.398], [1.472, 6.678, 23.764], [8.564, 2.514, 20.148], [1.471, 1.429, 23.767], [10.032, 8.145, 19.252], [10.379, 1.88, 19.398], [8.909, 8.991, 17.688], [6.725, 0.134, 23.397], [3.227, 3.914, 22.006], [8.473, 2.798, 22.295], [8.223, 7.748, 20.118], [6.721, 3.915, 22.007], [3.226, 1.387, 21.815], [4.975, 9.484, 23.824], [3.353, 3.662, 19.262], [6.719, 6.637, 21.815], [2.308, 5.303, 18.911], [6.722, 9.165, 22.005], [1.125, 1.511, 17.516], [10.224, 6.636, 21.811], [8.473, 8.049, 22.295], [6.723, 5.383, 23.399], [1.776, 10.129, 18.103], [1.602, 2.747, 20.036], [7.493, 0.112, 17.069], [3.751, 8.105, 17.896], [4.5, 8.533, 15.707], [1.478, 4.236, 23.821], [3.226, 6.637, 21.813], [4.978, 1.427, 23.773], [1.824, 9.765, 13.465], [8.476, 6.675, 23.765], [9.976, 2.225, 16.246], [6.563, 6.353, 19.875], [10.226, 3.912, 22.006], [4.975, 8.047, 22.296], [1.476, 2.798, 22.293], [10.226, 5.384, 23.394], [7.576, 4.963, 18.996], [6.736, 1.9, 19.668], [0.038, 0.689, 15.025], [4.974, 2.796, 22.298], [6.723, 1.389, 21.813], [8.749, 3.509, 12.99], [7.041, 10.336, 13.715], [6.447, 1.946, 17.723], [7.527, 5.546, 14.035], [5.802, 2.799, 15.978], [9.018, 8.318, 16.065], [3.813, 0.53, 12.971], [2.647, 2.093, 16.003], [3.667, 8.846, 11.569], [2.32, 7.642, 12.814], [8.286, 8.866, 12.84], [4.252, 1.851, 14.718], [2.778, 7.716, 15.092], [6.578, 4.762, 16.373], [7.367, 1.371, 15.36], [0.18, 8.516, 15.259], [2.288, 5.189, 13.471], [1.431, 7.417, 16.181], [3.554, 4.575, 11.763], [9.97, 6.399, 18.394]]}, "structure_after_r2SCAN": {"cell_angstrom": [10.5, 10.5, 29.0], "elements": "O Si O Si O O O Si O O Si Si O O Si Si O Si O Si O O O O O O Si O O Si Si O Si O O O O O O O O O Si O Si Si Si Si O O O O O O O O Si Si O O O O Si Si O O Si O O O O Si O O Hf O Hf O O O O O O O Hf Hf O Hf O O O O O O O O O O O Hf O Hf O O O Hf Hf O Hf O Hf O O O O Hf O O O O O Hf Hf Hf O Hf O Hf O O O O O Hf Hf O Hf Hf Hf O Hf O Hf O O Lu O O Lu Al Lu Lu O Lu O O O O O O O Al Lu O", "tags": "10011010111001110001011000111001110010000001100101111000100010110011111012112111111111122212211122222221211122212221212122211111222121122221112211111111111111111111", "positions_angstrom": [[5.875, 1.155, 12.137], [8.084, 5.656, 6.6], [2.458, 1.23, 7.796], [8.636, 8.803, 11.267], [4.12, 6.282, 9.976], [4.621, 7.228, 5.505], [2.281, 3.17, 9.894], [8.967, 0.831, 7.184], [0.89, 5.882, 15.778], [5.928, 7.933, 10.347], [1.478, 2.223, 11.034], [7.81, 8.662, 6.801], [7.625, 8.585, 8.434], [8.59, 7.328, 10.542], [1.054, 4.993, 14.398], [6.57, 9.15, 9.515], [8.011, 5.58, 8.228], [2.859, 3.557, 5.767], [8.404, 7.239, 6.273], [4.576, 7.513, 11.083], [5.014, 1.647, 7.242], [8.37, 6.778, 16.058], [7.846, 2.432, 10.886], [6.356, 9.006, 6.169], [0.539, 3.223, 7.964], [4.599, 8.04, 7.968], [6.219, 2.414, 11.161], [9.025, 4.788, 10.477], [4.345, 6.566, 12.376], [5.016, 5.669, 5.919], [3.93, 6.607, 8.394], [5.857, 7.39, 15.449], [1.246, 7.368, 9.312], [10.241, 5.502, 13.531], [9.648, 1.973, 6.235], [4.716, 5.544, 7.496], [1.296, 0.815, 10.274], [10.43, 6.488, 8.952], [6.643, 5.344, 5.835], [5.637, 10.237, 8.758], [2.336, 6.854, 8.152], [2.965, 3.714, 7.378], [6.07, 1.26, 8.389], [5.444, 3.712, 11.713], [1.17, 10.04, 14.713], [10.417, 3.417, 6.445], [4.815, 8.59, 6.439], [6.938, 6.23, 15.313], [9.85, 0.458, 8.478], [7.501, 9.84, 10.632], [2.445, 10.311, 15.793], [1.019, 3.436, 14.893], [1.646, 7.06, 10.842], [3.967, 4.629, 5.172], [7.546, 1.38, 7.742], [0.984, 8.976, 9.044], [8.798, 4.863, 13.895], [3.644, 0.997, 6.654], [3.87, 9.921, 6.224], [9.304, 4.615, 6.215], [2.57, 2.306, 12.202], [1.226, 3.705, 5.463], [8.968, 6.092, 9.519], [9.017, 3.439, 11.333], [8.76, 9.914, 6.396], [3.258, 1.998, 5.407], [0.237, 10.247, 9.642], [9.976, 9.652, 10.932], [5.697, 2.187, 9.636], [0.013, 2.815, 11.336], [5.137, 9.74, 14.016], [2.073, 2.758, 8.33], [10.225, 3.536, 17.571], [3.463, 9.368, 21.735], [3.411, 7.058, 19.332], [5.656, 10.041, 16.798], [1.711, 8.254, 22.02], [1.79, 8.176, 19.893], [0.464, 10.472, 19.186], [9.243, 1.287, 17.524], [1.186, 8.473, 17.419], [7.893, 9.502, 15.318], [5.238, 2.964, 19.88], [8.952, 4.191, 15.386], [5.122, 9.831, 18.706], [9.349, 5.277, 17.336], [6.94, 10.642, 19.044], [10.462, 0.341, 23.123], [8.71, 4.438, 23.549], [5.209, 4.438, 23.557], [3.62, 0.489, 18.849], [8.713, 1.632, 23.498], [1.714, 9.692, 23.547], [5.338, 8.146, 19.835], [3.909, 3.218, 17.122], [5.013, 5.63, 19.39], [10.461, 9.368, 21.734], [8.71, 9.69, 23.549], [5.211, 6.881, 23.5], [3.463, 5.588, 23.125], [10.458, 1.591, 21.539], [3.463, 0.337, 23.126], [1.708, 6.882, 23.492], [8.808, 2.747, 19.875], [1.707, 1.634, 23.496], [10.27, 8.349, 19.082], [10.611, 2.024, 19.099], [9.036, 9.087, 17.502], [6.962, 0.339, 23.126], [3.464, 4.118, 21.734], [8.71, 3.003, 22.023], [8.444, 7.939, 19.886], [6.957, 4.119, 21.736], [3.463, 1.591, 21.543], [5.212, 9.689, 23.553], [3.565, 3.835, 18.992], [6.956, 6.842, 21.544], [2.591, 5.511, 18.57], [6.959, 9.37, 21.733], [1.326, 1.56, 17.357], [10.461, 6.84, 21.539], [8.71, 8.254, 22.023], [6.96, 5.587, 23.127], [2.019, 10.241, 17.956], [1.813, 2.98, 19.757], [7.677, 0.204, 16.963], [3.821, 8.451, 17.733], [4.513, 8.757, 15.617], [1.714, 4.44, 23.549], [3.463, 6.842, 21.542], [5.215, 1.632, 23.502], [1.938, 9.827, 13.311], [8.713, 6.879, 23.493], [9.773, 2.317, 15.89], [6.822, 6.55, 19.582], [10.462, 4.116, 21.734], [5.211, 8.251, 22.024], [1.713, 3.002, 22.022], [10.462, 5.588, 23.122], [7.81, 5.234, 18.561], [6.98, 2.131, 19.423], [0.211, 0.82, 14.834], [5.21, 3.001, 22.026], [6.96, 1.593, 21.542], [8.584, 3.643, 12.881], [7.171, 10.417, 13.57], [6.668, 2.116, 17.491], [7.558, 5.896, 13.829], [5.802, 2.904, 15.806], [9.097, 8.421, 15.878], [3.889, 0.585, 12.879], [2.588, 2.249, 15.778], [3.745, 8.838, 11.487], [2.37, 7.681, 12.759], [8.356, 8.839, 12.822], [4.271, 1.924, 14.561], [2.866, 7.727, 15.011], [6.341, 4.891, 15.91], [7.81, 1.574, 15.224], [0.273, 8.623, 15.062], [2.282, 5.32, 13.398], [1.469, 7.497, 16.029], [3.594, 4.609, 11.73], [10.319, 6.548, 18.331]]}, "run_times": ["melt and quench of 2 cells with the learned potential PET-MAD, 64 runs (164 atoms): 2,341 to 5,345 s each on 4 vCPUs (AMD EPYC, Intel Xeon).", "r²SCAN relaxation, 128 runs (164 atoms): 129 to 1,800 s each on 16 vCPUs (AMD EPYC, Intel Xeon).", "HSE06 single point, 4 runs (164 atoms): 453 to 1,175 s each on 16 vCPUs (AMD EPYC, Intel Xeon)."]}